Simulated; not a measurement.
{"series": "Loss of H from GaHₙBr₃₋ₙ as a radical, in the gas", "what_changes": "the number of H ligands, n", "about": "These values are gathered from the members' own records, and the series may have further members that aren't given here. A pair of members is compared in the methods that have both. The methods disagree on it if two put it in opposite orders, each by more than any stated margin, and it's otherwise too close to tell if one is within that margin. Signs are counted likewise. A percentage is null where the mean size is within the margin. Agreement between methods doesn't show that they're right.", "quantities": [{"quantity": "the reaction's enthalpy at 298 K, in kJ/mol", "methods_and_checks": ["Single points, in Gaussian bases, on PBE0-D3(BJ) structures, with shared vibrational and spin–orbit terms. CCSD(T) is in a triple-zeta basis, with MP2's correction to quadruple zeta. A member may never have been made. The check that follows covers only the members that are marked as within it. On 36 measured main-group bond enthalpies (nearly all to H, halogens or alkyls, and none of them to Ga or In), ωB97M-V is off by a mean of 10 kJ/mol (3.1%), and passes the marks that were set beforehand."], "members": [{"member": "GaHBr2", "ωB97M-V": 313.8, "PBE0-D3(BJ)": 300.0, "r²SCAN-D4": 303.8, "ωB97M(2)": 318.0, "CCSD(T)": 321.5}, {"member": "GaH2Br", "ωB97M-V": 324.5, "PBE0-D3(BJ)": 310.9, "r²SCAN-D4": 313.5, "ωB97M(2)": 327.6, "CCSD(T)": 330.7}, {"member": "GaH3", "ωB97M-V": 336.7, "PBE0-D3(BJ)": 323.8, "r²SCAN-D4": 327.6, "ωB97M(2)": 339.2, "CCSD(T)": 341.3}], "agreement": {"margin": 4.0, "all methods": {"on_each_member's_sign": {"agree": 3, "disagree": 0}, "on_each_pair's_order": {"agree": 3, "disagree": 0}}, "PBE0-D3(BJ) against ωB97M-V": {"on_each_member's_sign": {"agree": 3, "disagree": 0}, "on_each_pair's_order": {"agree": 3, "disagree": 0}, "mean_difference": -13.4, "mean_absolute_difference_as_percent_of_the_mean_size": 4.1, "mean_absolute_difference_in_changes_between_members_as_percent_of_their_mean_size": 3.9}, "r²SCAN-D4 against ωB97M-V": {"on_each_member's_sign": {"agree": 3, "disagree": 0}, "on_each_pair's_order": {"agree": 3, "disagree": 0}, "mean_difference": -10.0, "mean_absolute_difference_as_percent_of_the_mean_size": 3.1, "mean_absolute_difference_in_changes_between_members_as_percent_of_their_mean_size": 8.3}, "ωB97M(2) against ωB97M-V": {"on_each_member's_sign": {"agree": 3, "disagree": 0}, "on_each_pair's_order": {"agree": 3, "disagree": 0}, "mean_difference": 3.27, "mean_absolute_difference_as_percent_of_the_mean_size": 1.0, "mean_absolute_difference_in_changes_between_members_as_percent_of_their_mean_size": 7.4}, "CCSD(T) against ωB97M-V": {"on_each_member's_sign": {"agree": 3, "disagree": 0}, "on_each_pair's_order": {"agree": 3, "disagree": 0}, "mean_difference": 6.17, "mean_absolute_difference_as_percent_of_the_mean_size": 1.9, "mean_absolute_difference_in_changes_between_members_as_percent_of_their_mean_size": 13.5}}}, {"quantity": "the length of the bond that breaks, in Å", "methods_and_checks": ["Relaxed in PBE0-D3(BJ), in the DFT code. On 33 measured gas-phase bond lengths, PBE0-D3(BJ) is off by a mean of 0.009 Å (0.5%), and passes the marks that were set beforehand."], "members": [{"member": "GaHBr2", "PBE0-D3(BJ)": 1.534}, {"member": "GaH2Br", "PBE0-D3(BJ)": 1.541}, {"member": "GaH3", "PBE0-D3(BJ)": 1.554}]}]}